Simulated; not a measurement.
{"formula": "RhSb3", "space_group": "Im-3", "property": "the elastic constants, and the bulk, shear and Young's moduli", "method": {"name": "small strains, starting from the crystal as relaxed in vdW-DF2", "program": "VASP 6.6.1", "run_in": "vdW-DF2", "as_run": ["VASP strained the relaxed crystal, in vdW-DF2."], "in_general": "The cell is strained slightly along each independent direction, its atoms are relaxed, and the elastic constants are read from the stresses, in the ground state's own method and magnetic order. The moduli are Hill's means for a dense polycrystal at 0 K. They say how a perfect crystal gives at first, and nothing of when it yields or breaks. Our DFT code, VASP or ABINIT gives the forces and stresses, and our own scripts fit the constants to them. Outside our DFT code they also relax the atoms, and they correct VASP's stress for its cutoff."}, "notes": ["VASP strained the relaxed crystal, in vdW-DF2."], "structure": {"cell": {"a": 9.71}, "sites": [["Rh", "8c", 0.25, 0.25, 0.25], ["Sb", "24g", 0, 0.1534, 0.3394]], "relaxed_in": "vdW-DF2", "starting_structure": "a measured one from the Crystallography Open Database"}, "values": {"bulk_modulus_in_GPa": 64, "shear_modulus_in_GPa": 41, "Young's_modulus_in_GPa": 102}, "notes_on_the_results": {"notes": ["Elastic constants in GPa (atoms relaxed under strains of about 2%): C₁₁ = 129, C₁₂ = 31.4, C₄₄ = 36.9.", "A polycrystal, by Hill's mean: bulk modulus 63.8 GPa, shear modulus 41.2 GPa, Young's modulus 102 GPa, Poisson's ratio 0.23."]}, "run_times": {"this_calculation": ["The learned potential PET-OMat, finite-difference Hessian to precondition DFT's relaxation, 2 runs (16 atoms): 10 to 11 s each on 4 vCPUs (AMD EPYC).", "VASP, vdW-DF2 relaxation in a fixed cell for the elastic constants, 2 runs (16 atoms, 7×7×7 k-mesh): 42 min (3 steps) and 56 min (4 steps) on 32 vCPUs (AMD EPYC).", "Together these used 52 vCPU-hours."]}}